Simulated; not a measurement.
{"formula": "RbKHF", "space_group": "R3m", "property": "electric field gradients and quadrupole couplings", "method": {"name": "r²SCAN", "program": "dft", "known_error": "In our tests on 74 crystals, 83 quadrupole couplings of various elements lay typically 10% from the measured ones, and within 25% four times in five, though small ones can be far off."}, "notes": ["The gradients are for atoms at rest. Vzz is the tensor's principal value of largest size. A coupling is the size of eQVzz/h, for the isotope's tabulated quadrupole moment Q (Stone, IAEA, INDC(NDS)-0833, 2021).", "Our tests had no ²H.", "The remaining notes are on the crystal's structure and ground state.", "The gap in r²SCAN is typically 20 to 30% too narrow, by our tests."], "structure": {"cell": {"a": 3.974, "c": 19.558}, "sites": [["Rb", "3a", 0, 0, 0], ["K", "3a", 0, 0, 0.4913], ["H", "3a", 0, 0, 0.2406], ["F", "3a", 0, 0, 0.7498]], "relaxed_in": "r²SCAN", "starting_structure": "a calculated one from the Alexandria database"}, "values": {"sites": {"Rb": {"Vzz_1e21_V_per_m2": -1.78, "asymmetry": 0.0, "isotope": "87Rb", "quadrupole_coupling_size_MHz": 5.76, "highest_NQR_line_MHz": 2.88}, "K": {"Vzz_1e21_V_per_m2": 0.8, "asymmetry": 0.0, "Vzz_axis": "along c", "isotope": "39K", "quadrupole_coupling_size_MHz": 1.16, "highest_NQR_line_MHz": 0.581}, "H": {"Vzz_1e21_V_per_m2": 0.015, "asymmetry": 0.0, "isotope": "2H", "quadrupole_coupling_size_MHz": 0.0011, "highest_NQR_line_MHz": 0.0008}, "F": {"Vzz_1e21_V_per_m2": -0.22, "asymmetry": 0.0}}}, "ground_state": {"method": "r²SCAN", "program": "dft", "energy_above_hull_meV_per_atom": 15, "magnetic_order": "none"}, "run_times": {"this_property": ["r²SCAN single point with electric field gradients (4 atoms, 500 k-points): 8 s on 4 vCPUs (Intel Xeon)."]}}